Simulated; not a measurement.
{"formula": "Y3Ru2Au", "space_group": "P4/mmm", "property": "Bader charges", "method": {"name": "r²SCAN, with Bader's analysis of the density", "program": "our DFT code", "known_error": "In our tests on over 100 crystals, our DFT code's and VASP's mean charges of an element differed by 0.01 e in the median, and by about 0.3 e at most, in perchlorates, where our DFT code's match a calculation with all the electrons."}, "notes": ["A Bader charge is not an oxidation state: in a salt it's usually smaller, and in an alloy it also counts how the atoms share the space.", "Our own script averages the atoms' charges, and gives any maximum of the density on a bond between two like atoms of a non-metal or metalloid to those atoms.", "Electrons between the atoms, as in an electride, count as an atom's unless the density has a maximum there.", "The values leave out spin–orbit coupling."], "structure": {"cell": {"a": 3.435, "c": 10.524}, "sites": [["Y", "1a", 0, 0, 0], ["Y", "2g", 0, 0, 0.3171], ["Ru", "2h", 0.5, 0.5, 0.1649], ["Au", "1d", 0.5, 0.5, 0.5]], "relaxed_in": "r²SCAN", "starting_structure": "a calculated one from the Alexandria database"}, "values": {"mean_charges_e": {"Y": 1.57, "Ru": -1.65, "Au": -1.4}, "mean_basin_volumes_Å3": {"Y": 14.8, "Ru": 25.8, "Au": 28.2}}, "ground_state": {"method": "r²SCAN", "program": "our DFT code", "energy_above_hull_meV_per_atom": 0, "magnetic_order": "none"}, "run_times": {"this_property": ["Our DFT code, r²SCAN single point with Bader charges (6 atoms, 726 k-points): 17 s on 4 vCPUs (AMD EPYC)."]}}